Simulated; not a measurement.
{"formula": "CrB2", "space_group": "P6/mmm", "property": "sound speeds, the Debye temperature, and rough estimates of the thermal conductivity", "method": {"name": "Christoffel's equation for sound, starting from the crystal as relaxed in r²SCAN", "program": "dft", "run_in": "r²SCAN", "by_quantity": ["Debye temperature, longitudinal speed of sound, transverse speed of sound: r²SCAN, from the elastic constants"], "in_general": "The elastic constants, from strained cells in the ground state's own method, give the speeds and the Debye temperature. Cahill's model gives the conductivity of a glass, and Slack's formula a rough one for the crystal, with no scattering calculated and the anharmonicity guessed from Poisson's ratio. In our test on 51 measured crystals, with r²SCAN's elastic constants, Slack's was typically off by a factor of 2.6, either way. The ground state's own program gives the stresses. Our own scripts fit the elastic constants to them, and apply the published formulas."}, "values": {"longitudinal_sound_speed_of_a_polycrystal_in_km/s": 9.71, "shear_sound_speed_of_a_polycrystal_in_km/s": 6.16, "Debye_mean_of_the_sound_speeds_in_km/s": 6.7, "highest_sound_speed_in_any_direction_in_km/s": 10.89, "lowest_sound_speed_in_any_direction_in_km/s": 5.31, "acoustic_impedance_of_a_polycrystal_in_MRayl": 50.6, "Debye_temperature_from_the_elastic_constants_in_K": 1005, "least_lattice_thermal_conductivity_at_300_K_by_Cahill's_model_in_W/(m_K)": 1.86, "lattice_thermal_conductivity_at_300_K_by_Slack's_formula_in_W/(m_K)": null}, "structure": {"cell": {"a": 2.964, "c": 3.082}, "sites": [["Cr", "1a", 0, 0, 0], ["B", "2d", "1/3", "2/3", 0.5]], "relaxed_in": "r²SCAN", "starting_structure": "a measured one from the Crystallography Open Database"}, "notes_on_the_results": {"notes": ["Sound, from the elastic constants by the DFT code's r²SCAN: in a polycrystal 9.71 km/s lengthwise and 6.16 in shear, from a bulk modulus of 228 GPa, a shear modulus of 198 GPa and a density of 5.21 g/cm³. Its acoustic impedance is 50.6 MRayl.", "The three waves' speeds in km/s are 10.89, 7.11 and 5.31 along a; 8.78, 5.31 and 5.31 along c. Over all directions they range from 5.31 to 10.89.", "Debye temperature: 1005 K, from a mean speed of 6.70 km/s, which is over the single crystal's directions and weights the slowest waves most.", "Cahill's model gives 1.86 W/(m K) at 300 K for the conductivity that its lattice would have as a glass, which is roughly the least that it could have.", "In r²SCAN it is a metal, whose electrons carry and scatter heat, so Slack's estimate is left out."]}, "run_times": {"this_calculation": ["r²SCAN relaxation in a fixed cell for the elastic constants, 7 runs (6 atoms, 6,578 k-points, spin-polarised): from 79 s (3 steps) to 2.9 min (4 steps) on 16 vCPUs (AMD EPYC), summing to 15 min."]}}